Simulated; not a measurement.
{"film": "hydrogenated amorphous silicon carbonitride (SiCN:H) with 39% H", "guest": "Co", "method": "Plane-wave PAW DFT in our DFT code, at Γ, in fixed periodic cells with one added atom of the guest. Many starts were proposed by a learned potential, and r²SCAN found every structure here, with a cutoff of 330 eV, coarse grids and a held total spin. Energies are single points at those structures, with a free spin and the program's search for lower electronic states, in r²SCAN, r²SCAN+rVV10 and PBEsol at 570 eV, and in HSE06 and DD-PBE0 at 510 eV. (The cutoffs are smooth, and the program's warnings quote their upper ends, 10% higher.) Another method may prefer another site, spin or path than r²SCAN's. DD-PBE0 is PBE0 with 1/ε∞ of exact exchange, here 0.3. A full shell with a wide gap was tested for a magnetic state only in r²SCAN. There is no spin–orbit coupling, and no thermal or zero-point term. A cell's highest filled and lowest empty Kohn–Sham levels are given where they lie at the guest, shifted for its images, which can put them outside the gap.", "cells": "The film is modelled by 5 periodic cells, with no surface, which were chosen from 12 for a low energy and a wide gap. Each was built from chosen groups, with no dangling bond, by Wooten, Winer and Weaire's bond switching on our own rough springs, at a chosen 1.9 g/cm³, so its chemistry is assumed, and a deposited film has more defects. The learned potential PET-MAD-S 1.6 then relaxed each, with or without a brief anneal, and kept whichever of 50 or more local disturbances lowered it, and r²SCAN+rVV10 relaxed it to zero stress. This record uses 4 of them.", "check_against_measurements": "We found no measured energy of solution or charge level to check these against. Ten ions' bonds in silica, two silicate glasses and As₂Se₃ were a mean of 3.7% from those in X-ray absorption, and mostly too long, which missed our mark of 3%. The measured ions have compensating charges nearby, which these lack, and six are in a glass of another composition.", "known_errors": "Cells scatter by a median 0.14 eV, and in 10 trials another seed's first search moved the stablest energy by a mean of 0.15 eV (each about 6% of a typical one), and at worst by 0.65 eV. In cells four times as large, 9 energies at charge +1 moved by a mean of 0.02 eV (about 1%), 16 at +2 by 0.10 eV (2%), and 10 at higher charges by 0.25 eV (5%), and at worst by 0.53 eV. About a tenth of charged sites have a potential that is centred away from the guest, and can be further off. VASP's r²SCAN, at the same structures, differed from 21 energies of solution by a mean of 0.04 eV (1.5%). A search twice as hard found a site over 0.1 eV lower for 16 of 81 charges, and ended that much higher for 3. Real films have rarer and deeper sites, and other defects, than a few small cells do, and their density may differ.", "film_alone": {"atoms_in_a_cell": {"Si": 36, "N": 22, "C": 28, "H": 54}, "density_g_per_cm3": 1.89, "r²SCAN_permittivity_at_Γ_as_a_median_of_three_cells": {"static": 4.92, "optical": 3.31}, "gap_at_Γ_eV": {"r²SCAN": 4.04, "r²SCAN+rVV10": 3.95, "PBEsol": 3.52, "HSE06": 4.76, "DD-PBE0": 5.89}}, "definitions": "An energy of solution is that of moving one atom from its own crystal (ferromagnetic hcp Co, relaxed in each semilocal method on a dense mesh), or from the vacuum, to the lowest site found in a cell. Any electrons go to or from the middle of that method's gap. A real contact sets another Fermi level, and each eV higher adds the charge × 1 eV, so a negative energy needn't mean that the metal dissolves. A charge is the whole cell's, and needn't be the guest's oxidation state. Its images are corrected by Kumagai and Oba's scheme. Charges from −1 to +3 were tried. A learned potential relaxed over 100 starts in a cell, in its voids and its bonds, and at each charge r²SCAN relaxed the lowest few and some others. The guest replaces no atom, so a slow reaction with the film could end lower. A charge has values only if r²SCAN leaves no loose electron, hole or spin in the film in at least half of the cells, though the film's own bonds may take up or give a pair of electrons. A level under 0 or over the gap lies in a band. Two of the film's atoms count as bonded up to 0.33 Å over their covalent radii's sum, unless both are Si, Ge, B or P and they share two or more N, O or C neighbours. A bond is listed as broken or made only if their distance also changes by over 0.5 Å, and a metal's contacts with metals, Si or Ge aren't listed.", "stablest_charge_at_mid-gap": {"r²SCAN": "0", "r²SCAN+rVV10": "0", "PBEsol": "0", "HSE06": "+1", "DD-PBE0": "+1"}, "its_mean_energy_of_solution_eV": {"from_its_crystal": {"r²SCAN": 1.95, "r²SCAN+rVV10": 1.95, "PBEsol": 2.33}, "from_the_free_atom": {"r²SCAN": -2.67, "r²SCAN+rVV10": -2.94, "PBEsol": -3.49, "HSE06": -1.73, "DD-PBE0": -1.63}}, "references'_moments_μB": {"the_free_atom": 3.0, "an_atom_of_its_crystal": {"r²SCAN": 1.8, "r²SCAN+rVV10": 1.7, "PBEsol": 1.6}}, "mean_charge_levels_over_the_valence_edge_eV": {"r²SCAN": {"+3/+2": -1.21, "+2/+1": 0.17, "+1/0": 1.62, "0/−1": 2.41}, "r²SCAN+rVV10": {"+3/+2": -1.2, "+2/+1": 0.17, "+1/0": 1.63, "0/−1": 2.4}, "PBEsol": {"+3/+2": -1.17, "+2/+1": -0.02, "+1/0": 1.35, "0/−1": 1.84}, "HSE06": {"+3/+2": -1.0, "+2/+1": 0.85, "+1/0": 2.4, "0/−1": 3.34}, "DD-PBE0": {"+3/+2": -0.53, "+2/+1": 1.49, "+1/0": 3.08, "0/−1": 4.1}}, "methods_agree_on": {"the_stablest_charge": false, "the_sign_from_its_crystal": true, "the_sign_from_the_free_atom": true}, "by_charge": {"−1": {"mean_from_its_crystal_eV": {"r²SCAN": 2.34, "r²SCAN+rVV10": 2.37, "PBEsol": 2.41}, "mean_from_the_free_atom_eV": {"r²SCAN": -2.28, "r²SCAN+rVV10": -2.52, "PBEsol": -3.41, "HSE06": -0.74, "DD-PBE0": -0.34}, "r²SCAN_lowest_sites": {"cell 1": {"charge_correction_in_that_eV": 0.3, "film's_bonds_changed": {"broken": {"Si–H": 1, "Si–N": 1}}, "neighbours_Å": "H 1.46, N 1.83, Si 2.18, Si 2.22", "guest's_Bader_charge_e": -0.14, "cell's_moment_μB": 0, "highest_filled_level": {"over_the_film's_valence_edge_eV": 2.01, "share_on_the_guest": 0.82}, "lowest_empty_level": {"over_the_film's_valence_edge_eV": 3.94, "share_on_the_guest": 0.39}, "atoms_within_3.6_Å_of_the_guest_xyz": "H 0.99 -0.49 -0.96; N -0.39 0.41 1.75; Si -0.56 0.00 -2.11; Si -0.81 -2.01 0.52; Si 0.89 0.04 2.83; Si -2.07 0.57 2.10; N -3.02 0.76 0.56; H 2.83 0.24 1.43; C -2.25 -0.88 -2.10; H 0.23 -0.85 -3.09; H 0.42 -2.86 -1.42; H -0.13 3.17 0.60; C -0.53 -3.13 -0.97; Si -3.22 -0.66 -0.52; H 1.32 -3.04 0.65; C 2.57 -0.55 2.14; C -2.70 -1.98 0.64; H 3.47 -0.59 -0.46; N -0.82 1.41 -3.20"}, "cell 2": {"charge_correction_in_that_eV": 0.33, "film's_bonds_changed": {"broken": {"Si–N": 1, "Si–H": 1}}, "neighbours_Å": "H 1.50, N 1.84, Si 2.14, Si 2.22, N 2.39", "guest's_Bader_charge_e": -0.11, "cell's_moment_μB": 0, "highest_filled_level": {"over_the_film's_valence_edge_eV": 2.46, "share_on_the_guest": 0.68}, "lowest_empty_level": {"over_the_film's_valence_edge_eV": 4.35, "share_on_the_guest": 0.33}, "atoms_within_3.6_Å_of_the_guest_xyz": "H -0.09 -1.26 -0.81; N 0.48 1.43 1.05; Si -1.28 1.20 -1.23; Si -1.56 -1.02 1.19; N 1.74 0.98 -1.32; H -0.01 1.89 1.79; Si 1.87 1.90 0.24; H 1.61 -0.89 2.25; H 2.54 0.38 -1.48; H 2.62 -1.41 -0.17; H -1.08 -0.49 -2.99; C -1.94 0.02 -2.56; H -2.49 -0.74 -2.00; N -2.64 2.06 -0.44; H 0.11 0.64 3.35; N -3.07 -0.07 1.59; C -2.19 -2.67 0.41; C -0.26 2.69 -2.22; H -2.46 -2.46 -0.63; H -1.31 -3.31 0.37; C -1.03 -1.75 2.97"}, "cell 3": {"charge_correction_in_that_eV": 0.32, "film's_bonds_changed": {"broken": {"Si–C": 1, "N–H": 1}}, "neighbours_Å": "H 1.44, H 1.76, C 1.93, N 1.93, Si 2.10", "guest's_Bader_charge_e": 0.08, "cell's_moment_μB": 0, "highest_filled_level": {"over_the_film's_valence_edge_eV": 2.06, "share_on_the_guest": 0.7}, "lowest_empty_level": {"over_the_film's_valence_edge_eV": 4.4, "share_on_the_guest": 0.35}, "atoms_within_3.6_Å_of_the_guest_xyz": "H -0.83 -0.27 -1.15; H 0.73 0.70 1.44; C -1.67 0.31 0.92; N 1.50 -0.88 -0.83; Si 0.08 1.60 -1.35; C 1.55 -0.04 1.72; H -2.08 -0.72 0.94; H 1.10 -0.97 2.07; H -1.61 0.66 1.96; H -2.43 0.92 0.43; Si 2.68 -0.41 0.26; H -1.17 1.85 -2.14; Si 1.39 -2.46 -1.27; N 1.42 1.37 -2.47; H -0.81 2.45 1.97; H 1.97 0.48 2.58; N 0.55 3.29 -0.85"}, "cell 4": {"from_its_crystal_eV": 1.27, "charge_correction_in_that_eV": 0.33, "film's_bonds_changed": {"broken": {"Si–C": 2}}, "guest's_Bader_charge_e": 0.28, "cell's_moment_μB": 2.0, "guest's_Hirshfeld_moment_μB": 1.88, "highest_filled_level": {"over_the_film's_valence_edge_eV": 1.99, "share_on_the_guest": 0.3}, "lowest_empty_level": {"over_the_film's_valence_edge_eV": 4.12, "share_on_the_guest": 0.66}, "atoms_within_3.6_Å_of_the_guest_xyz": "C 0.93 -1.26 1.29; Si 1.83 -0.25 -1.25; Si -1.80 1.51 -0.07; H 0.01 -1.80 1.59; C 0.66 0.65 -2.25; N 1.34 1.57 1.46; Si 1.60 0.07 2.38; H 0.72 2.23 1.91; Si 0.48 2.44 -1.98; C 3.16 0.72 -0.36; Si 2.41 2.26 0.25; C -0.98 3.09 -1.00; H -2.34 2.16 1.20; H -0.15 -3.08 -1.64; Si 2.20 -2.58 0.98"}}}, "0": {"mean_from_its_crystal_eV": {"r²SCAN": 1.95, "r²SCAN+rVV10": 1.95, "PBEsol": 2.33}, "mean_from_the_free_atom_eV": {"r²SCAN": -2.67, "r²SCAN+rVV10": -2.94, "PBEsol": -3.49, "HSE06": -1.71, "DD-PBE0": -1.49}, "r²SCAN_lowest_sites": {"cell 1": {"from_its_crystal_eV": 2.04, "film's_bonds_changed": {"broken": {"Si–C": 1}}, "neighbours_Å": "H 1.71, H 1.98, C 2.07, Si 2.20, N 2.50, N 2.51", "guest's_Bader_charge_e": 0.26, "cell's_moment_μB": 1.0, "guest's_Hirshfeld_moment_μB": 1.14, "highest_filled_level": {"over_the_film's_valence_edge_eV": 1.05, "share_on_the_guest": 0.73}, "lowest_empty_level": {"over_the_film's_valence_edge_eV": 3.43, "share_on_the_guest": 0.28}, "atoms_within_3.6_Å_of_the_guest_xyz": "H 0.20 1.68 -0.21; H 0.20 0.12 1.96; C -2.06 0.11 0.05; Si -0.61 -2.10 0.15; Si -1.35 1.81 0.21; N 2.41 -0.30 -0.55; N 0.61 -0.79 -2.30; H 2.26 0.47 -1.20; Si 1.78 -1.71 -1.35; Si -0.86 0.84 2.83; C 0.99 -3.00 -0.28; N -1.32 2.22 1.89; Si -0.80 -1.72 -2.74; H 2.56 -0.35 2.15; Si -3.07 -0.24 -1.47; N -1.23 -2.76 1.60; C -1.38 -2.94 -1.45; H 2.57 1.95 1.54"}, "cell 2": {"from_its_crystal_eV": 2.03, "film's_bonds_changed": {"broken": {"Si–H": 1}}, "neighbours_Å": "H 1.51, N 1.93, Si 2.24, Si 2.43", "guest's_Bader_charge_e": 0.27, "cell's_moment_μB": 1.0, "guest's_Hirshfeld_moment_μB": 1.15, "highest_filled_level": {"over_the_film's_valence_edge_eV": 0.8, "share_on_the_guest": 0.82}, "lowest_empty_level": {"over_the_film's_valence_edge_eV": 3.07, "share_on_the_guest": 0.8}, "atoms_within_3.6_Å_of_the_guest_xyz": "H 0.22 -1.48 -0.17; N 0.11 1.88 0.42; Si -1.62 -0.82 1.31; Si -1.09 1.92 -1.02; H -0.33 2.16 1.29; N 1.81 1.33 -1.46; H -0.80 0.02 -2.67; H -2.22 -0.23 -1.68; C -1.64 0.53 -2.20; H 2.65 -1.07 -0.19; H 1.60 -0.66 2.29; Si 1.83 2.24 0.08; H 2.69 0.86 -1.66; C -2.30 -2.41 0.49; H 0.08 0.94 3.23; H -2.58 -2.18 -0.54; H -1.44 -3.08 0.44; N -3.04 0.29 1.66; C -1.09 -1.46 3.05; H -0.25 -2.14 2.85"}, "cell 3": {"film's_bonds_changed": {"broken": {"N–H": 1}}, "neighbours_Å": "H 1.57, N 1.97, H 2.01, N 2.18", "guest's_Bader_charge_e": 0.95, "cell's_moment_μB": 3.0, "guest's_Hirshfeld_moment_μB": 2.53, "highest_filled_level": {"over_the_film's_valence_edge_eV": 0.68, "share_on_the_guest": 0.32}, "lowest_empty_level": {"over_the_film's_valence_edge_eV": 2.65, "share_on_the_guest": 0.72}, "atoms_within_3.6_Å_of_the_guest_xyz": "H -1.02 0.60 -1.03; N -0.55 0.09 1.89; H -0.62 -1.87 0.41; N 1.89 -0.28 -1.05; Si -0.70 -1.59 1.93; H 2.31 0.26 1.77; H 1.76 2.25 0.85; H -0.84 -1.61 -2.69; Si 1.94 0.67 -2.53; C 3.00 -0.52 1.44; Si 2.39 -1.98 -1.37; H -3.33 0.66 0.82; N 1.91 -2.94 -0.02; Si 2.23 -2.22 1.60; Si -0.63 0.94 3.36; Si 3.54 -0.11 -0.27"}, "cell 4": {"from_its_crystal_eV": 1.4, "film's_bonds_changed": {"broken": {"Si–C": 2}}, "neighbours_Å": "C 2.01, Si 2.23, N 2.26, C 2.26, Si 2.32", "guest's_Bader_charge_e": 0.31, "cell's_moment_μB": 1.0, "guest's_Hirshfeld_moment_μB": 1.36, "highest_filled_level": {"over_the_film's_valence_edge_eV": 0.66, "share_on_the_guest": 0.75}, "lowest_empty_level": {"over_the_film's_valence_edge_eV": 1.78, "share_on_the_guest": 0.33}, "atoms_within_3.6_Å_of_the_guest_xyz": "C 0.97 -1.38 1.10; Si 1.82 -0.43 -1.21; H -0.01 -1.88 1.21; N 1.18 1.37 1.35; C 0.56 0.46 -2.15; Si -1.81 1.44 -0.18; Si 1.56 -0.10 2.33; H 0.64 2.07 1.83; Si 0.45 2.30 -1.99; H -2.17 1.87 1.23; Si 2.37 2.10 0.21; C 3.14 0.56 -0.38; C -1.02 2.98 -1.04"}}}, "+1": {"mean_from_its_crystal_eV": {"r²SCAN": 2.35, "r²SCAN+rVV10": 2.29, "PBEsol": 2.74}, "mean_from_the_free_atom_eV": {"r²SCAN": -2.27, "r²SCAN+rVV10": -2.6, "PBEsol": -3.08, "HSE06": -1.73, "DD-PBE0": -1.63}, "r²SCAN_lowest_sites": {"cell 1": {"from_its_crystal_eV": 2.3, "charge_correction_in_that_eV": 0.31, "film's_bonds_changed": "none", "neighbours_Å": "H 1.67, N 2.23, N 2.29, C 2.32, Si 2.33, Si 2.46, C 2.56", "guest's_Bader_charge_e": 0.6, "cell's_moment_μB": 2.0, "guest's_Hirshfeld_moment_μB": 1.76, "highest_filled_level": {"over_the_film's_valence_edge_eV": -0.23, "share_on_the_guest": 0.81}, "lowest_empty_level": {"over_the_film's_valence_edge_eV": 2.55, "share_on_the_guest": 0.67}}, "cell 2": {"from_its_crystal_eV": 2.47, "charge_correction_in_that_eV": 0.3, "film's_bonds_changed": {"broken": {"Si–C": 1}, "made": {"Si–N": 1}}, "neighbours_Å": "C 2.00, N 2.13, N 2.20, Si 2.49", "guest's_Bader_charge_e": 0.61, "cell's_moment_μB": 2.0, "guest's_Hirshfeld_moment_μB": 1.85, "highest_filled_level": {"over_the_film's_valence_edge_eV": 0.6, "share_on_the_guest": 0.75}, "lowest_empty_level": {"over_the_film's_valence_edge_eV": 2.7, "share_on_the_guest": 0.65}, "atoms_within_3.6_Å_of_the_guest_xyz": "C -1.06 1.43 0.92; N 0.58 -0.98 -1.80; N -1.74 -1.34 -0.03; Si -0.56 -2.18 -1.06; H 0.40 -1.52 2.05; H 1.89 1.61 -0.95; Si -1.81 1.91 -0.69; Si 0.32 0.69 -2.63; H 1.56 2.05 1.18; N -1.22 1.35 -2.26; Si 0.21 2.30 1.81; Si -1.94 -1.56 1.69; C -0.43 -1.53 2.77; C 1.85 1.63 -2.04; N 0.09 -3.36 0.07; Si -2.76 1.15 1.57; Si -3.25 -0.69 -0.71; H 2.97 -1.81 -0.37"}, "cell 3": {"from_its_crystal_eV": 2.47, "charge_correction_in_that_eV": 0.31, "film's_bonds_changed": "none", "guest's_Bader_charge_e": 0.68, "cell's_moment_μB": 2.0, "guest's_Hirshfeld_moment_μB": 1.81, "highest_filled_level": {"over_the_film's_valence_edge_eV": 0.2, "share_on_the_guest": 0.81}, "lowest_empty_level": {"over_the_film's_valence_edge_eV": 3.02, "share_on_the_guest": 0.71}}, "cell 4": {"from_its_crystal_eV": 2.17, "charge_correction_in_that_eV": 0.31, "film's_bonds_changed": "none", "neighbours_Å": "H 1.74, H 1.77, N 2.22, N 2.27, N 2.46", "guest's_Bader_charge_e": 0.69, "cell's_moment_μB": 2.0, "guest's_Hirshfeld_moment_μB": 1.81, "highest_filled_level": {"over_the_film's_valence_edge_eV": 0.24, "share_on_the_guest": 0.82}, "lowest_empty_level": {"over_the_film's_valence_edge_eV": 2.93, "share_on_the_guest": 0.6}, "atoms_within_3.6_Å_of_the_guest_xyz": "H 0.77 1.42 0.65; H -1.18 1.25 -0.41; N -1.68 -1.21 -0.81; H 0.91 0.96 -1.79; N -0.57 -1.42 1.68; Si -2.40 0.32 -0.08; N 1.66 -1.77 -0.35; Si 1.34 1.12 2.07; Si -1.44 -2.43 0.46; C 1.90 0.56 -2.10; H 2.48 -1.52 0.19; H 2.89 -0.30 1.00; Si 1.97 -1.29 -1.99; Si 1.11 -1.80 2.26; C 2.38 -0.39 1.96; Si -1.39 -0.26 2.84; Si -1.21 -1.56 -2.53; H 2.65 1.06 -1.48; C -2.75 0.66 1.82; C 0.10 0.81 3.36"}}}, "+2": {"mean_from_its_crystal_eV": {"r²SCAN": 4.2, "r²SCAN+rVV10": 4.1, "PBEsol": 4.52}, "mean_from_the_free_atom_eV": {"r²SCAN": -0.43, "r²SCAN+rVV10": -0.79, "PBEsol": -1.3, "HSE06": -0.2, "DD-PBE0": -0.18}, "r²SCAN_lowest_sites": {"cell 1": {"from_its_crystal_eV": 4.34, "charge_correction_in_that_eV": 1.23, "film's_bonds_changed": "none", "neighbours_Å": "N 2.03, N 2.05, N 2.17, N 2.23", "guest's_Bader_charge_e": 1.15, "cell's_moment_μB": 3.0, "guest's_Hirshfeld_moment_μB": 2.53, "lowest_empty_level": {"over_the_film's_valence_edge_eV": -0.26, "share_on_the_guest": 0.85}}, "cell 2": {"from_its_crystal_eV": 4.21, "charge_correction_in_that_eV": 1.22, "film's_bonds_changed": {"broken": {"Si–C": 1}, "made": {"Si–N": 1}}, "neighbours_Å": "C 1.94, N 2.14, N 2.17", "guest's_Bader_charge_e": 0.99, "cell's_moment_μB": 3.0, "guest's_Hirshfeld_moment_μB": 2.48, "highest_filled_level": {"over_the_film's_valence_edge_eV": -1.41, "share_on_the_guest": 0.21}, "lowest_empty_level": {"over_the_film's_valence_edge_eV": -0.12, "share_on_the_guest": 0.74}, "atoms_within_3.6_Å_of_the_guest_xyz": "C -1.06 1.36 0.90; N -1.64 -1.37 -0.05; N 0.60 -1.08 -1.78; H 1.93 1.45 -0.94; Si -0.54 -2.32 -1.10; H 1.54 1.81 1.15; H 0.46 -1.64 2.03; Si -1.84 1.85 -0.72; Si 0.36 0.58 -2.68; N -1.17 1.20 -2.22; Si 0.24 2.20 1.81; Si -1.90 -1.66 1.68; C 1.87 1.51 -2.04; C -0.38 -1.62 2.74; Si -2.77 1.06 1.56; Si -3.22 -0.77 -0.72; N 0.13 -3.46 0.04; C -3.44 1.02 -0.23"}, "cell 3": {"from_its_crystal_eV": 4.13, "charge_correction_in_that_eV": 1.19, "film's_bonds_changed": {"broken": {"Si–N": 1}, "made": {"Si–N": 2}}, "neighbours_Å": "H 1.55, N 1.89, N 2.02, N 2.12", "guest's_Bader_charge_e": 0.9, "cell's_moment_μB": 1.0, "guest's_Hirshfeld_moment_μB": 1.01, "highest_filled_level": {"over_the_film's_valence_edge_eV": -1.3, "share_on_the_guest": 0.45}, "lowest_empty_level": {"over_the_film's_valence_edge_eV": 0.76, "share_on_the_guest": 0.52}, "atoms_within_3.6_Å_of_the_guest_xyz": "H 1.37 0.72 0.05; N -0.14 0.45 1.83; N 0.45 -0.60 -1.87; N -1.51 -1.45 -0.37; Si 1.34 1.19 1.63; Si -0.13 -2.14 -1.19; H 1.44 -0.58 -2.08; H -1.81 -1.99 0.43; H 0.89 -2.71 -0.28; N -1.94 0.51 -2.05; Si -0.63 0.27 -3.12; Si -1.58 0.72 2.70; Si -2.86 -0.76 -1.37; H 3.12 0.69 -0.96; N -2.83 -0.30 1.86; H -2.40 1.40 -2.15; N 1.50 2.88 1.36; H 0.62 3.32 1.08"}, "cell 4": {"from_its_crystal_eV": 4.12, "charge_correction_in_that_eV": 1.24, "film's_bonds_changed": "none", "neighbours_Å": "H 1.77, H 2.02, N 2.15, N 2.17, N 2.17", "guest's_Bader_charge_e": 1.08, "cell's_moment_μB": 3.0, "guest's_Hirshfeld_moment_μB": 2.45, "lowest_empty_level": {"over_the_film's_valence_edge_eV": -0.38, "share_on_the_guest": 0.78}, "atoms_within_3.6_Å_of_the_guest_xyz": "H 0.49 1.58 0.63; H -1.38 1.42 -0.40; N 1.43 -1.54 -0.44; N -1.76 -0.94 -0.84; N -0.77 -1.22 1.62; H 0.74 1.17 -1.85; H 2.25 -1.31 0.11; Si -2.63 0.55 -0.14; Si 1.13 1.37 2.06; Si -1.66 -2.23 0.41; H 2.67 -0.08 0.92; C 2.13 -0.16 1.86; C 1.73 0.78 -2.15; Si 0.90 -1.62 2.23; Si 1.80 -1.08 -2.10; H 2.48 1.26 -1.52; Si -1.61 -0.04 2.80; Si -1.38 -1.33 -2.61; Si 1.09 -3.24 0.02; C -0.12 1.03 3.31; N -0.63 -3.47 -0.15; C -2.95 0.87 1.74; C 0.43 -1.97 -2.91"}}}, "+3": {"mean_from_its_crystal_eV": {"r²SCAN": 7.42, "r²SCAN+rVV10": 7.28, "PBEsol": 7.44}, "mean_from_the_free_atom_eV": {"r²SCAN": 2.8, "r²SCAN+rVV10": 2.38, "PBEsol": 1.62, "HSE06": 3.18, "DD-PBE0": 3.3}, "r²SCAN_lowest_sites": {"cell 1": {"from_its_crystal_eV": 7.54, "charge_correction_in_that_eV": 2.38, "film's_bonds_changed": "none", "neighbours_Å": "N 2.03, N 2.05, N 2.18, N 2.25", "guest's_Bader_charge_e": 1.16, "cell's_moment_μB": 2.0, "guest's_Hirshfeld_moment_μB": 2.54, "atoms_within_3.6_Å_of_the_guest_xyz": "N 0.74 -0.96 1.63; N 1.39 1.02 -1.11; N -2.00 -0.85 -0.03; N 1.21 -1.60 -1.02; H -0.20 1.61 1.82; N -0.53 -0.27 -2.53; Si 0.92 -2.41 0.50; H -2.59 -0.17 0.47; Si -2.10 -0.14 -1.72; Si 2.53 -0.37 -1.01; H 1.83 1.90 -0.83; H -1.76 2.15 -0.71; Si 0.53 1.12 -2.69; H 0.94 2.69 0.94; Si 0.33 -1.82 -2.55; C 0.42 2.52 1.88; C -2.49 1.64 -1.34; Si 2.38 -0.44 2.20; Si -2.14 -2.37 1.02; Si -0.21 -1.56 3.04; C 3.39 -0.53 0.62; C -0.66 -3.39 0.45"}, "cell 2": {"from_its_crystal_eV": 7.19, "charge_correction_in_that_eV": 2.66, "film's_bonds_changed": {"broken": {"Si–H": 1, "Si–C": 1}, "made": {"Si–N": 1}}, "neighbours_Å": "H 1.50, C 1.94, N 2.07, N 2.09", "guest's_Bader_charge_e": 0.97, "cell's_moment_μB": 2.0, "guest's_Hirshfeld_moment_μB": 1.86, "lowest_empty_level": {"over_the_film's_valence_edge_eV": -0.99, "share_on_the_guest": 0.78}, "atoms_within_3.6_Å_of_the_guest_xyz": "H 1.12 0.33 0.94; C -1.03 1.35 0.93; N -1.61 -1.31 0.02; N 0.60 -1.05 -1.70; H 1.92 1.46 -0.88; Si -0.54 -2.31 -1.02; H 0.44 -1.66 2.11; Si 0.37 0.61 -2.63; Si -1.85 1.88 -0.69; N -1.18 1.20 -2.16; Si -1.90 -1.65 1.75; Si -0.12 2.34 2.06; C 1.87 1.53 -1.98; C -0.40 -1.64 2.82; Si -3.22 -0.76 -0.66; Si -2.81 1.03 1.61; N 0.13 -3.45 0.10; H 3.03 -1.86 -0.30; C -3.44 1.05 -0.17"}, "cell 3": {"from_its_crystal_eV": 7.58, "charge_correction_in_that_eV": 2.77, "film's_bonds_changed": {"broken": {"Si–N": 1}, "made": {"Si–N": 2}}, "neighbours_Å": "H 1.56, N 1.86, N 2.05, N 2.09, N 2.46", "guest's_Bader_charge_e": 1.14, "cell's_moment_μB": 2.0, "guest's_Hirshfeld_moment_μB": 1.81, "lowest_empty_level": {"over_the_film's_valence_edge_eV": -1.41, "share_on_the_guest": 0.78}}, "cell 4": {"from_its_crystal_eV": 7.39, "charge_correction_in_that_eV": 2.4, "film's_bonds_changed": "none", "neighbours_Å": "H 1.78, H 1.98, N 2.16, N 2.16, N 2.18", "guest's_Bader_charge_e": 1.09, "cell's_moment_μB": 2.0, "guest's_Hirshfeld_moment_μB": 2.45, "atoms_within_3.6_Å_of_the_guest_xyz": "H 0.53 1.57 0.66; H -1.35 1.39 -0.37; N -1.75 -0.96 -0.82; N 1.44 -1.55 -0.42; N -0.75 -1.23 1.64; H 0.73 1.17 -1.81; H 2.26 -1.31 0.12; Si -2.62 0.53 -0.12; Si 1.16 1.36 2.08; Si -1.64 -2.25 0.43; C 1.72 0.77 -2.12; H 2.71 -0.10 0.95; C 2.17 -0.18 1.89; Si 0.92 -1.63 2.24; Si 1.80 -1.08 -2.08; H 2.47 1.26 -1.50; Si -1.37 -1.35 -2.59; Si -1.58 -0.05 2.82; Si 1.11 -3.26 0.03; C -0.09 1.01 3.33; C -2.92 0.85 1.77; C 0.45 -1.99 -2.89; N -0.60 -3.49 -0.13"}}}}, "doubts": ["Some of these results are doubtful; see the notes after them."], "notes_on_the_results": {"doubts": ["At charge −1 in cell 1, the state in DD-PBE0 has opposite spins on different atoms, but the structure was found without spin.", "At charge −1, the cells' sites rank quite differently in PBEsol, HSE06 and DD-PBE0 than in r²SCAN, so the mean there is probably too high, and its levels unsure.", "At charge 0, the cells' sites rank quite differently in PBEsol and DD-PBE0 than in r²SCAN, so the mean there is probably too high, and its levels unsure.", "At charge +1 in cell 4, the film ends 0.07 eV lower in r²SCAN once the guest is taken out again, and that gain isn't counted.", "At charge +2 in cell 4, the film ends 0.07 eV lower in r²SCAN once the guest is taken out again, and that gain isn't counted.", "At charge +2, the cells' sites rank quite differently in HSE06 and DD-PBE0 than in r²SCAN, so the mean there is probably too high, and its levels unsure.", "At charge +3 in cell 1, in r²SCAN, r²SCAN+rVV10, PBEsol, HSE06 and DD-PBE0, a hole lies in the film, or in a new bond between its anions.", "At charge +3 in cell 1, the program questions the state or energy in HSE06 and DD-PBE0 (gap_may_close).", "At charge +3 in cell 4, in r²SCAN, r²SCAN+rVV10, PBEsol, HSE06 and DD-PBE0, a hole lies in the film, or in a new bond between its anions.", "At charge +3 in cell 4, the film ends 0.07 eV lower in r²SCAN once the guest is taken out again, and that gain isn't counted.", "At charge +3, the cells' sites rank quite differently in PBEsol and DD-PBE0 than in r²SCAN, so the mean there is probably too high, and its levels unsure."]}, "run_times": ["the guest's starting places, by geometry alone, 4 runs: 13 s each on 4 vCPUs (AMD EPYC).", "relaxations with a learned potential, and not DFT, 40 runs (141 atoms): 6 to 26 s each on one shared H100.", "relaxations at each charge, in r²SCAN at the searches' cutoff, in our DFT code, 4 runs (141 atoms): 311 to 408 s each on one H200.", "single points in r²SCAN, then r²SCAN+rVV10, then PBEsol, with the search for lower states, in our DFT code, 24 runs (140 to 141 atoms): 51 to 470 s each on 8 vCPUs (AMD EPYC, Intel Xeon).", "single points in HSE06, then DD-PBE0, with the search for lower states, in our DFT code, 24 runs (140 to 141 atoms): 12 to 58 s each on one H200.", "relaxations of the film with the guest taken out, in r²SCAN at the searches' cutoff, in our DFT code, 4 runs (140 atoms): 406 to 571 s each on 4 vCPUs (AMD EPYC, Intel Xeon).", "single points in r²SCAN, with the search for lower states, in our DFT code, 3 runs (140 atoms): 124 to 161 s each on 8 vCPUs (AMD EPYC).", "the free atom in r²SCAN, in our DFT code (1 atoms): 367 s on 8 vCPUs (AMD EPYC).", "the free atom in r²SCAN+rVV10, in our DFT code (1 atoms): 169 s on 8 vCPUs (AMD EPYC).", "the free atom in PBEsol, in our DFT code (1 atoms): 37 s on 8 vCPUs (AMD EPYC).", "the free atom in HSE06, in our DFT code (1 atoms): 197 s on 8 vCPUs (AMD EPYC).", "the free atom in DD-PBE0, in our DFT code (1 atoms): 132 s on 8 vCPUs (AMD EPYC).", "the guest's own crystal, relaxed in r²SCAN, in our DFT code (2 atoms): 24 s on 8 vCPUs (AMD EPYC).", "the guest's own crystal, relaxed in r²SCAN+rVV10, in our DFT code (2 atoms): 17 s on 8 vCPUs (AMD EPYC).", "the guest's own crystal, relaxed in PBEsol, in our DFT code (2 atoms): 10 s on 8 vCPUs (AMD EPYC)."]}